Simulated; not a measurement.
{"step": "CCN* → C2* + N*", "face": "δ-Ni₂Si(100)", "about": "Part of a survey of atoms and small clusters of C, B, Si and P, some with N or O, which a precursor or co-reactant might leave in the thermal atomic layer deposition of Ni2Si on itself. The slab was cut from the crystal at rev-vdW-DF2's lattice (a = 5.016, b = 3.715, c = 7.040 Å), and is 6.9 Å thick, with its lowest 44% of atoms held and Ni outermost. In rev-vdW-DF2 it had the lowest surface energy, by only 1 to 3%, of 57 endings of 9 low-index faces that aren't polar, each in its smallest cell, at chemical potentials midway between those of the film's equilibria with its two neighbouring solids. In rev-vdW-DF2's tests of this slab with Cl, CO and an adatom, a finer k-mesh than the energies' moved an energy of adsorption by up to 0.007 eV (0.5%), a wider cell (where the site was the same) by 0.009 eV (0.7%), and more held layers by 0.07 eV (5.0%), where the percentages are of those energies' mean size. The film is taken to be this form of the crystal, though it may grow in another, or be amorphous.", "method": "Plane-wave PAW DFT in our DFT code. rev-vdW-DF2 made the structures and vibrations, from starts that learned potentials proposed, and r²SCAN+rVV10, optB88-vdW and RPBE are single points on those structures. optB88-vdW is close kin to rev-vdW-DF2, so their agreement shows little, and RPBE has no dispersion, so it binds large fragments too weakly. A star marks what is adsorbed. Each fragment is alone in its cell on a clean face, where a film that grows is crowded and rough. Energies are electronic, with no zero-point energy unless they say so. The slab is Ni48Si24, with its lowest 32 atoms held, in a cell of 1.05 nm² by 20 Å, with a dipole correction. Its k-mesh is 2×2 shifted for structures and 3×3 for energies, which are extrapolated from a Gaussian smearing of 0.2 eV. Each energy had a search for lower electronic states. rev-vdW-DF2's also tested for a magnet, and the other methods have spin only where it found one. Wavenumbers are with the slab held still, so by the reduced mass the stretch of a bond to one of its atoms is too low, by up to about half where that atom is much the lighter. Reactants and products are each at their lowest found, and apart, from runs that aren't among those timed here. Atoms count as bonded within 1.22 times the sum of their covalent radii plus 0.1 Å, and hollows of different stacking aren't told apart.", "search": "The learned potential PET-MAD began 18 scans and 40 guesses with the bonds half made, and refined the lowest, which it also tried at 24 other places. Another learned potential climbed from 32 copies of the lowest tops. DFT tried 4 of the lowest paths, and a lower one may exist. Moves between sites and conformers are taken to be faster than the step. One calculator jumped between all these structures, which is the likely cause of any warning on its trajectory's energy.", "known_errors": ["Against 15 barriers of small molecules on Ru, Rh, Ir and NiAl, derived from measurements (three are those of functionals that match molecular beams, one of them RPBE), the mean absolute error was 0.41 eV (46% of the mean size) in rev-vdW-DF2, 0.50 (55%) in r²SCAN+rVV10, 0.35 (39%) in optB88-vdW and 0.16 (18%) in RPBE. On average rev-vdW-DF2 put the 7 from the gas 0.56 eV (77%) too low, the 5 splittings on the surface 0.29 eV (31%) too low and the 3 recombinations 0.28 eV (22%) too high. In rev-vdW-DF2, 29 differences between them of over 0.2 eV (0.87 on average) were 58% off, and 86% had the right sign. So rev-vdW-DF2 missed our pass mark (0.2 eV and 25%, with differences under 50% off and 85% right in sign). RPBE met it. Trends between faces are barely tested. No measured case had a halogen, a precursor or a large ligand, or was on Mo or a silicide.", "No measured case had B, Si, P, a bare cluster or a C–C scission, and the error in an energy of formation grows with each atom.", "A random 162 steps were searched again on PET-MAD alone, about three times as hard and from another seed. In rev-vdW-DF2 its top was over 0.1 eV lower (about 14% of a typical barrier) in 24, and that much higher in 11. Only 10 of the lower ones were converged saddles that lead to the products, and those were at most 0.5 eV lower.", "As a test of the program alone, VASP made r²SCAN+rVV10 single points on the same structures for 1099 steps of smaller fragments without spin. Its barriers differed from our DFT code's by a mean 0.004 eV (0.6% of their mean size), and by at most 0.03."], "outcome": "The top is a saddle that was converged on DFT's forces, with a negative curvature along its mode. DFT relaxations from its two sides gave the structures before and after it. Those could stop at 0.05 eV/Å, so either may be a shelf and no true minimum.", "top_above_the_reactants_eV": {"rev-vdW-DF2": 1.76, "r²SCAN+rVV10": 1.7, "optB88-vdW": 1.85, "RPBE": 2.12, "range": "0.42 eV, 23% of their mean size (0.15 eV without RPBE)"}, "reaction_energy_eV": {"rev-vdW-DF2": 0.11, "r²SCAN+rVV10": -0.02, "optB88-vdW": 0.22, "RPBE": 0.39, "range": "0.41 eV, 222% of their mean size (0.24 eV without RPBE)", "signs": "too near zero to tell"}, "rates": {"about": "By transition-state theory, at kT/h over the highest in free energy of the top and the two sides, with no tunnelling, diffusion or count of equivalent paths. Where two fragments meet, a constant is per site, and is to be multiplied by both coverages. The adsorbate's atoms vibrate harmonically on a rigid slab, with imaginary modes and those under 50 cm⁻¹ raised to that, which understates the entropy of what is loosely bound.", "°C": [200, 300, 400], "forward": {"rev-vdW-DF2_zero_point_change_to_the_top_eV": -0.06, "rev-vdW-DF2_prefactor_over_the_top_at_300_°C_per_s": "2.2e+12", "log10_rate_constant_per_s": {"rev-vdW-DF2": [-5.8, -2.6, -0.4], "r²SCAN+rVV10": [-5.2, -2.1, 0.1], "optB88-vdW": [-6.7, -3.4, -1.0], "RPBE": [-9.6, -5.7, -3.0], "range": [4.4, 3.6, 3.1], "range_without_RPBE": [1.5, 1.3, 1.1]}}, "backward": {"rev-vdW-DF2_zero_point_change_to_the_top_eV": -0.02, "rev-vdW-DF2_prefactor_over_the_top_at_300_°C_per_s": "6.7e+12", "log10_rate_constant_per_s": {"rev-vdW-DF2": [-4.6, -1.5, 0.6], "r²SCAN+rVV10": [-5.3, -2.1, 0.1], "optB88-vdW": [-4.3, -1.3, 0.8], "RPBE": [-5.4, -2.2, 0.1], "range": [1.1, 0.9, 0.7], "range_without_RPBE": [1.0, 0.8, 0.7]}}}, "in_rev-vdW-DF2": {"apart": {"CCN*": "C to 2 Ni and 1 Si; C to 1 Ni; N to 1 Ni", "C2*": "C to 2 Ni and 1 Si (×2)", "N*": "N to 3 Ni and 1 Si"}, "along_the_path": {"before": {"eV_against_the_top_on_the_structures_mesh": -1.71, "parting_C2–N3_Å": 1.21, "bonded": "C to 2 Ni and 1 Si; N to 1 Ni"}, "top": {"eV_against_the_top_on_the_structures_mesh": 0.0, "parting_C2–N3_Å": 1.81, "bonded": "C to 2 Ni and 1 Si; C to 2 Ni; N to 2 Ni and 1 Si"}, "after": {"eV_against_the_top_on_the_structures_mesh": -0.82, "parting_C2–N3_Å": 2.89, "bonded": "C to 2 Ni and 1 Si; C to 2 Ni; N to 2 Ni and 1 Si"}}, "at_the_top": {"bonds_to_the_slab_Å": {"C1–Si(s)": [1.83], "C1–Ni(s)": [1.95, 2.17], "C2–Ni(s)": [1.91, 2.17], "N3–Si(s)": [1.79], "N3–Ni(s)": [1.86, 2.01]}, "own_bonds_Å": {"C1–C2": 1.34, "C2–N3": 1.81}, "bader_charge_e": -2.35, "bader_charges_e": {"C1": -0.95, "C2": -0.17, "N3": -1.22}, "work_function_eV": {"clean": 4.95, "with_it": 5.23}, "d_band_centre_of_the_bonded_atoms_when_clean_eV": -1.55, "largest_move_of_a_slab_atom_Å": 0.44, "wavenumbers_cm-1": "432i 279 312 376 448 478 531 538 1412", "structure_Å": "C1 0.00 0.00 0.59; C2 -0.12 1.33 0.74; N3 1.56 2.00 0.62; Ni(s) -0.51 0.86 -1.34; Si(s) -0.05 -1.39 -0.61; Ni(s) 1.89 0.24 0.15; Ni(s) -1.22 2.75 0.09; Si(s) 1.06 2.67 -0.96; Ni(s) 3.30 2.11 -0.38"}}, "run_times": ["a search for a fragment's poses with the learned potential PET-MAD (75 atoms): 391 s on 16 vCPUs (AMD EPYC).", "a search for a step's saddles with the learned potential PET-MAD (75 atoms): 452 s on 16 vCPUs (AMD EPYC).", "rev-vdW-DF2 search for a saddle and its ends in our DFT code, with the learned potential PET-MAD choosing the steps, 2 runs (75 atoms): 621 to 690 s each on 16 vCPUs (AMD EPYC, Intel Xeon).", "rev-vdW-DF2 relaxation of a slab in our DFT code (72 atoms): 23 s on 16 vCPUs (AMD EPYC).", "rev-vdW-DF2 single point on a slab in our DFT code, with a search for lower electronic states, 3 runs (72 to 75 atoms): 23 to 688 s each on 16 vCPUs (AMD EPYC, Intel Xeon).", "r²SCAN+rVV10 single point on a slab in our DFT code, with a search for lower electronic states, 2 runs (72 to 75 atoms): 103 to 119 s each on 16 vCPUs (AMD EPYC).", "optB88-vdW single point on a slab in our DFT code, with a search for lower electronic states, 2 runs (72 to 75 atoms): 31 to 47 s each on 16 vCPUs (AMD EPYC).", "RPBE single point on a slab in our DFT code, with a search for lower electronic states, 2 runs (72 to 75 atoms): 31 to 44 s each on 16 vCPUs (AMD EPYC).", "searches for saddles and their ends with a learned potential, and not DFT (75 atoms): 17 s on one shared H100.", "rev-vdW-DF2 force constants of an adsorbate by finite differences in our DFT code (75 atoms): 245 s on 16 vCPUs (AMD EPYC)."]}